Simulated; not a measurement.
{"formula": "Na2Bi5AuO11", "space_group": "P4/mbm", "property": "spin–orbit splittings at the band edges", "method": {"name": "r²SCAN with spin–orbit coupling", "program": "dft", "known_error": "In our tests on 11 semiconductors with no atom heavier than tellurium, r²SCAN's split-off energies were typically 5% under the measured ones (in Carrier and Wei, arXiv:cond-mat/0403409), while its gaps are usually too narrow, and its spin splittings have had only one test against measurement (Sakano et al., arXiv:1205.3005)."}, "notes": ["The bands, and so the gap, were made self-consistent with spin–orbit coupling, with no atom moved.", "The crystal has an inversion, which with time reversal keeps every level twofold, so no band's spins are split.", "Coordinates of k are in the reciprocal axes of the conventional cell.", "The remaining notes are on the crystal's structure and ground state.", "In our tests on compounds of Rh, Ir, Pd, Pt or Au with oxygen or a halogen, the gap in r²SCAN was typically 30 to 50% narrower than HSE06's, which may itself be too wide.", "With spin–orbit coupling a gap in r²SCAN is usually too narrow, so it needn't be nearer the real one than the gap without."], "caution": "The crystal's structure or ground state is in some doubt; see the notes after the results.", "values": {"r²SCAN_gap_without_the_coupling_eV": 1.32, "r²SCAN_gap_with_the_coupling_eV": 1.14, "valence_top_at": "near k = (0.33, 0.33, 0.5)", "conduction_bottom_at": "Γ", "valence_spin_splitting_meV": 0, "valence_spin_splitting_coefficient_α_eV_Å": 0, "conduction_spin_splitting_meV": 0, "conduction_spin_splitting_coefficient_α_eV_Å": 0}, "structure": {"cell": {"a": 12.279, "c": 3.875}, "sites": [["Na", "4g", 0.206, 0.706, 0], ["Bi", "2d", 0, 0.5, 0], ["Bi", "8j", 0.0475, 0.2305, 0.5], ["Au", "2a", 0, 0, 0], ["O", "2c", 0, 0.5, 0.5], ["O", "4h", 0.2907, 0.7907, 0.5], ["O", "8i", 0.0025, 0.6706, 0], ["O", "8i", 0.1093, 0.1222, 0]], "relaxed_in": "r²SCAN", "starting_structure": "a measured one from the Crystallography Open Database"}, "ground_state": {"method": "r²SCAN", "program": "dft", "energy_above_hull_meV_per_atom": 67, "magnetic_order": "none"}, "notes_on_the_results": {"notes": ["Without the coupling, neither edge is a threefold level that lies clear of the other bands, so no split-off energy is given.", "The remaining notes are on the crystal's structure and ground state.", "The ground state's band edges weren't searched for again with spin–orbit coupling, so its gap with that may be too wide."]}, "run_times": {"this_property": ["r²SCAN+SOC single point with band energies (38 atoms, 16 k-points, with a search for the band edges over many further k-points): 51 s on 16 vCPUs (AMD EPYC)."]}}